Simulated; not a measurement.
{"formula": "Ba2LaZn2TaO8", "space_group": "P4/mmm", "property": "dielectric response", "method": {"name": "r²SCAN perturbation theory, at 0 K", "program": "dft", "known_error": "In our tests against measurements, in r²SCAN, electronic permittivities under 5, in transition metals' compounds, were typically 10% off (4 crystals), and static ones over 40 were from 6 to 130% too high, the largest worst (8, mostly measured at room temperature)."}, "notes": ["The indices and the reflectance, at normal incidence, hold well below the gap and above the vibrations, and the polarisability is by Clausius and Mossotti's relation. A single permittivity is a mean over directions, and the single index and the reflectance follow from the mean electronic permittivity. The principal indices are listed lowest first, and the birefringence is their spread.", "Tensors have x along a and y in the plane of a and b, and a Born tensor is that of the atom at its site's listed position, with a row for each direction of the field. An element's sites are numbered in the structure's order.", "The listed frequencies are harmonic, at Γ and transverse, with each degenerate set given once. Stability away from Γ wasn't calculated.", "The values leave out spin–orbit coupling.", "The remaining notes are on the crystal's structure and ground state.", "The gap of an oxide of Zn, Cd, In or tetravalent Sn in r²SCAN is often half the real one."], "caution": "Some of these results are doubtful; see the notes after them.", "values": {"static_permittivity": 97.3, "electronic_permittivity": 4.64, "ionic_permittivity": 92.7, "refractive_index": 2.15, "principal_refractive_indices": [2.149, 2.156, 2.156], "birefringence": 0.007, "reflectance_below_the_gap": 0.134, "electronic_polarisability_Å3_per_formula_unit": 25.2, "static_permittivity_tensor": [[133, 0, 0], [0, 133, 0], [0, 0, 26.1]], "electronic_permittivity_tensor": [[4.65, 0, 0], [0, 4.65, 0], [0, 0, 4.62]], "born_charges_e": [{"site": "Ba", "mean": 2.79, "tensor": [[2.74, 0, 0], [0, 2.74, 0], [0, 0, 2.88]]}, {"site": "La", "mean": 4.2, "tensor": [[3.96, 0, 0], [0, 3.96, 0], [0, 0, 4.68]]}, {"site": "Zn", "mean": 2.25, "tensor": [[2.47, 0, 0], [0, 2.47, 0], [0, 0, 1.8]]}, {"site": "Ta", "mean": 7.5, "tensor": [[7.84, 0, 0], [0, 7.84, 0], [0, 0, 6.81]]}, {"site": "O1", "mean": -3.08, "tensor": [[-5.84, 0, 0], [0, -1.8, 0], [0, 0, -1.58]]}, {"site": "O2", "mean": -2.76, "tensor": [[-2.05, 0, 0], [0, -2.05, 0], [0, 0, -4.2]]}, {"site": "O3", "mean": -2.52, "tensor": [[-2.51, 0, 0], [0, -2.74, 0], [0, 0, -2.32]]}], "infrared_active_frequencies_cm-1": [46, 92, 113, 115, 141, 159, 197, 232, 253, 258, 427, 484, 529, 635], "permittivity_that_each_adds": [52.1, 3.79, 2.85, 24.8, 0.02, 0.0, 0.81, 0.11, 4.02, 3.24, 0.01, 0.12, 0.52, 0.24], "other_optical_frequencies_cm-1": [73, 134, 135, 142, 159, 261, 278, 293, 299, 442, 482, 738], "highest_polar_longitudinal_frequency_cm-1": 714}, "structure": {"cell": {"a": 4.037, "c": 11.829}, "sites": [["Ba", "2g", 0, 0, 0.3032], ["La", "1a", 0, 0, 0], ["Zn", "2h", 0.5, 0.5, 0.1579], ["Ta", "1d", 0.5, 0.5, 0.5], ["O", "2e", 0, 0.5, 0.5], ["O", "2h", 0.5, 0.5, 0.3351], ["O", "4i", 0, 0.5, 0.1316]], "relaxed_in": "r²SCAN", "starting_structure": "a calculated one from the Open Quantum Materials Database"}, "ground_state": {"method": "r²SCAN", "program": "dft", "energy_above_hull_meV_per_atom": 30, "magnetic_order": "none"}, "notes_on_the_results": {"notes": ["Of the 92.7 that the ions add to the mean permittivity, 52.1 comes from the vibration at 46 cm⁻¹ (kinetic energy 64% Ta and 18% La) and 24.8 from that at 115 cm⁻¹ (78% O and 16% Ba). The polar vibrations' mean frequency, weighted by what each adds and taken over inverse squares, is 59 cm⁻¹.", "The lowest optical vibration's kinetic energy is 64% Ta and 18% La, and the highest one's 99% O.", "With so narrow a gap the electronic permittivity can be far off.", "The structure's symmetry forbids piezoelectricity."]}, "run_times": {"this_property": ["r²SCAN DFPT Γ-point phonons, permittivity and Born charges with their ground state (14 atoms, 100 k-points, further k-points of its own for the field's response): 26 s on 16 vCPUs (AMD EPYC)."]}}